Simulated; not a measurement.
{"formula": "Sr3Pd16O32", "space_group": "P-1", "property": "relaxed structure and formation energy", "method": {"name": "r²SCAN", "program": "dft", "known_error": "On oxides and halides in our tests, it missed measured formation enthalpies by 0.07 eV per atom and volumes by 1% on average. Its competing phases and elements may have used any of our builds. Put on one zero, their energies agreed within 0.13 meV per atom in nine of ten, but about one magnetic run in fifty ended in another state."}, "notes": ["A learned potential took the relaxation's first steps, and DFT finished it. No distortion of lower symmetry was looked for, except any that an order of spins or orbitals brings, so the crystal may be unstable against one.", "The hull is built from a list of measured and predicted phases of these elements, in the same method. Most of those were relaxed by a learned potential and then loosely by DFT, which in a few left the potential's cell as it was.", "In our tests the cohesive energies of 22 transition metals missed by 0.4 eV per atom on average, and a compound carries its elements' errors in proportion.", "The states at the Fermi level are averaged over about 0.1 eV.", "A label such as Sr1 counts that element's sites, in the structure's order.", "The formation energy is relative to fcc Sr (ferromagnetic in r²SCAN, unlike the real metal; the moments lower that metal by about 8 meV per Sr atom), fcc Pd (ferromagnetic in r²SCAN, unlike the real metal; the moments lower that metal by about 10 meV per Pd atom) and O₂ molecules.", "Our list of phases has no other structure of this formula, so none was compared.", "Without a U, r²SCAN can turn an insulating oxide or halide with moments into a metal.", "r²SCAN can give a metal moments that are too large, or that the real one lacks, and can choose the wrong order."], "caution": "Some of these results are doubtful; see the notes after them.", "structure": {"cell": {"a": 8.293, "b": 8.586, "c": 9.901, "alpha": 68.08, "beta": 70.86, "gamma": 75.63}, "sites": [["Sr", "1a", 0, 0, 0], ["Sr", "2i", 0.3148, 0.3088, 0.6862], ["Pd", "2i", 0.0564, 0.7739, 0.759], ["Pd", "2i", 0.1223, 0.7991, 0.3834], ["Pd", "2i", 0.1277, 0.4541, 0.3652], ["Pd", "2i", 0.1888, 0.4712, 0.9945], ["Pd", "2i", 0.3105, 0.0257, 0.5095], ["Pd", "2i", 0.376, 0.05, 0.1305], ["Pd", "2i", 0.3735, 0.7035, 0.1169], ["Pd", "2i", 0.4356, 0.7187, 0.7446], ["O", "2i", 0.0123, 0.3308, 0.0074], ["O", "2i", 0.1211, 0.0302, 0.219], ["O", "2i", 0.1146, 0.7088, 0.2215], ["O", "2i", 0.1267, 0.3555, 0.2157], ["O", "2i", 0.1298, 0.5476, 0.5246], ["O", "2i", 0.1338, 0.8845, 0.5375], ["O", "2i", 0.1342, 0.2236, 0.5288], ["O", "2i", 0.2299, 0.9108, 0.749], ["O", "2i", 0.2516, 0.5731, 0.7664], ["O", "2i", 0.3719, 0.2785, 0.967], ["O", "2i", 0.3613, 0.6107, 0.9671], ["O", "2i", 0.3595, 0.9529, 0.9752], ["O", "2i", 0.3845, 0.8038, 0.2699], ["O", "2i", 0.381, 0.4747, 0.2782], ["O", "2i", 0.4096, 0.1198, 0.2855], ["O", "2i", 0.493, 0.1713, 0.4859]], "relaxed_in": "r²SCAN", "before_relaxation": {"source": "a guess, made by putting other elements into another crystal's structure, and relaxing or resizing it with learned potentials", "space_group": "P-1", "cell": {"a": 8.296, "b": 8.565, "c": 9.909, "alpha": 67.81, "beta": 70.42, "gamma": 76.46}, "sites": [["Sr", "1a", 0, 0, 0], ["Sr", "2i", 0.322, 0.3213, 0.6784], ["Pd", "2i", 0.0589, 0.7777, 0.7572], ["Pd", "2i", 0.1211, 0.7994, 0.382], ["Pd", "2i", 0.1286, 0.4521, 0.3664], ["Pd", "2i", 0.1891, 0.4721, 0.9931], ["Pd", "2i", 0.3096, 0.0281, 0.5079], ["Pd", "2i", 0.3723, 0.0504, 0.1303], ["Pd", "2i", 0.3772, 0.7005, 0.1182], ["Pd", "2i", 0.4388, 0.7215, 0.7428], ["O", "2i", 0.0068, 0.3319, 0.01], ["O", "2i", 0.1179, 0.0265, 0.2144], ["O", "2i", 0.1187, 0.7001, 0.2235], ["O", "2i", 0.1223, 0.3561, 0.2158], ["O", "2i", 0.1282, 0.5541, 0.5242], ["O", "2i", 0.1292, 0.8929, 0.5344], ["O", "2i", 0.1347, 0.2262, 0.5345], ["O", "2i", 0.2398, 0.9169, 0.7418], ["O", "2i", 0.2535, 0.5839, 0.762], ["O", "2i", 0.3681, 0.2771, 0.9616], ["O", "2i", 0.3683, 0.6078, 0.9662], ["O", "2i", 0.368, 0.9476, 0.9754], ["O", "2i", 0.3783, 0.8057, 0.2734], ["O", "2i", 0.3827, 0.4744, 0.2842], ["O", "2i", 0.3855, 0.1384, 0.2843], ["O", "2i", 0.4943, 0.1646, 0.4894]]}}, "values": {"formation_energy_eV_per_atom": -0.816, "energy_above_hull_meV_per_atom": 15, "cohesive_energy_eV_per_atom": 3.99, "band_gap_eV": 0.0, "states_at_fermi_level_per_eV_per_atom": 0.28, "unenhanced_sommerfeld_coefficient_mJ_per_K2_per_mol_of_atoms": 0.65, "density_g_per_cm3": 6.73, "volume_Å3_per_atom": 11.99, "magnetic_order": "ferromagnetic", "kind_of_order_is_decided_in_this_method": false, "net_moment_μB_per_formula_unit": 5.97, "dimensions_of_bonding": 3, "is_polar": false, "nearest_neighbours_Å": {"Pd–O": 1.96, "Sr–O": 2.54}, "neighbours": {"Sr1": "10 O at 2.78 to 2.90 Å", "Sr2": "10 O (6 at 2.54 to 2.88 and 4 at 3.36 to 3.45 Å) [2 more O at 3.65 Å]", "Pd1, Pd3, Pd4, Pd6, Pd7 and Pd8": "6 O at 1.96 to 2.12 Å [PdO₆ octahedron, angles 77 to 105°]", "Pd2 and Pd5": "6 O at 1.96 to 2.14 Å [PdO₆ octahedron, angles 75 to 106°]", "O1, O3, O8 and O12": "3 Pd at 2.03 to 2.14 Å and 2 Sr (1 at 2.83 to 2.90 and 1 at 3.36 to 3.45 Å)", "O2, O7 and O10": "3 Pd at 1.97 to 2.05 Å and 1 Sr at 2.78 to 2.88 Å", "O4, O6, O11 and O15": "3 Pd at 1.96 to 2.01 Å", "O5, O9, O13 and O16": "3 Pd at 2.03 to 2.11 Å and 1 Sr at 2.54 to 2.59 Å", "O14": "3 Pd (1 at 1.98 and 2 at 2.02 Å)"}, "shortest_distances_of_other_pairs_Å": {"Pd–Pd": 2.99, "Sr–Pd": 3.46, "Sr–Sr": 3.93}, "lowest_mixture_of_other_formulas": [{"formula": "SrPd8O16", "space_group": "P-1", "share_of_atoms": 0.686, "formation_energy_eV_per_atom": -0.712, "structure_is_by_analogy": true}, {"formula": "SrPd3O6", "space_group": "Cmmm", "share_of_atoms": 0.314, "formation_energy_eV_per_atom": -1.091, "structure_is_from": "OQMD"}], "energy_above_that_mixture_meV_per_atom": 15}, "notes_on_the_results": {"notes": ["Through its 10 O, Sr1 shares faces with 2 Sr and 2 Pd, edges with 6 Pd, and corners with 12 Pd. Through its 10 O, Sr2 shares faces with 1 Sr and 2 Pd, edges with 6 Pd, and corners with 12 Pd. Through its 6 O, each Pd shares a face with 0 to 1 Sr, edges with 0 to 3 Sr and 4 Pd, and corners with 1 to 4 Sr and 4 Pd (Pd–O–Pd 121 to 127°).", "The relaxed crystal is itself among the listed phases, one built by analogy with a form of Sr₃Rh₁₆O₃₂.", "The magnetic order is undecided, since the lowest states are too close to rank with confidence."]}, "run_times": {"relaxation_and_ground_state": ["The learned potential PET-MAD, first guess at the structure, which DFT may not use (51 atoms): 36 s on 4 vCPUs (AMD EPYC).", "r²SCAN single point, 19 runs: from 9 s (51 atoms, 36 k-points, light settings) to 6.1 min (51 atoms, 168 k-points, spin-polarised) on 16 vCPUs, summing to 22 min.", "r²SCAN relaxation, 2 runs (51 atoms, 75 k-points, spin-polarised): 4.4 min (10 steps) and 4.9 min (11 steps) on 16 vCPUs.", "r²SCAN single point with band energies, 2 runs (51 atoms, 168 k-points, spin-polarised): 4.7 min (bands at 31 k-points) and 9.4 min (bands at 196 k-points) on 16 vCPUs (Intel Xeon).", "Together these used 12 vCPU-hours."]}}